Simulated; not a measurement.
{"formula": "K3Bi2NpS6", "space_group": "C2/m", "property": "Bader charges", "method": {"name": "r²SCAN+rVV10, with Bader's analysis of the density", "program": "our DFT code", "known_error": "In our tests on over 100 crystals, our DFT code's and VASP's mean charges of an element differed by 0.01 e in the median, and by about 0.3 e at most, in perchlorates, where our DFT code's match a calculation with all the electrons."}, "notes": ["A Bader charge is not an oxidation state: in a salt it's usually smaller, and in an alloy it also counts how the atoms share the space.", "Our own script averages the atoms' charges, and gives any maximum of the density on a bond between two like atoms of a non-metal or metalloid to those atoms.", "The values leave out spin–orbit coupling.", "The remaining notes are on the crystal's structure and ground state.", "A partly filled 5f shell has several states in r²SCAN, and a calculation can end in one that is up to 0.1 eV per atom above the lowest, with another gap and another ranking of the magnetic orders.", "The ground state's moments on neptunium are the spins alone, without the orbital moments that spin–orbit coupling brings. The real moments on neptunium, and their order, may be quite different, or they may vanish.", "r²SCAN puts the filled 5f levels of neptunium too high and the empty ones too low, so the real gap may be much wider than r²SCAN's.", "The ground state's two gaps alone don't show whether spin–orbit coupling has inverted the bands.", "With spin–orbit coupling a gap in r²SCAN+rVV10 is usually too narrow, unless the bands are inverted, so it needn't be nearer the real one than the gap without.", "r²SCAN+rVV10 can choose the wrong magnetic order, or give one to a crystal that really has none."], "caution": "The crystal's structure or ground state is in some doubt; see the notes after the results.", "values": {"mean_charges_e": {"K": 0.8, "Bi": 1.37, "Np": 1.89, "S": -1.17}, "mean_basin_volumes_Å3": {"K": 20.9, "Bi": 22.3, "Np": 21.4, "S": 32.4}}, "structure": {"cell": {"a": 7.145, "b": 12.374, "c": 7.684, "beta": 108.04}, "sites": [["K", "2a", 0, 0, 0], ["K", "4g", 0, 0.332, 0], ["Bi", "4h", 0, 0.1665, 0.5], ["Np", "2d", 0, 0.5, 0.5], ["S", "4i", 0.2389, 0, 0.7128], ["S", "8j", 0.2367, 0.334, 0.7123]], "relaxed_in": "r²SCAN+rVV10", "starting_structure": "a calculated one from the Alexandria database"}, "ground_state": {"method": "r²SCAN+rVV10", "program": "our DFT code", "energy_above_hull_meV_per_atom": 0, "magnetic_order": "antiferromagnetic", "kind_of_order_is_decided_in_this_method": false}, "notes_on_the_results": {"notes": ["The remaining notes are on the crystal's structure and ground state.", "Its orders lie further apart than couplings of spins could put them, mostly by their fillings of the 5f orbitals, so the order is in doubt."]}, "run_times": {"this_property": ["Our DFT code, r²SCAN+rVV10 single point with Bader charges (24 atoms, 72 k-points, spin-polarised): 6.5 min on 16 vCPUs (Intel Xeon)."]}}